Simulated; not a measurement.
{"formula": "AgCuGeSe3", "space_group": "Cc", "property": "self-trapping of a carrier as a small polaron", "of": {"carrier": "hole"}, "method": {"name": "r²SCAN supercell at one k-point, searched from several distortions in PBEsol, with the carrier's self-interaction avoided by taking its energy from an orbital of the distorted, neutral cell and its forces from a run with a twentieth of it", "program": "VASP 6.6.1, with our DFT code for the permittivities", "known_error": "In 34 cases in oxides and halides, of which only three were free holes, it agreed with measurement on whether a carrier traps itself."}, "notes": ["A starting distortion around a single atom was calculated for Se and Cu, and for no other element.", "Only a few of the crystal's bonds and sites were distorted, so a trap elsewhere isn't ruled out.", "The remaining notes are on the crystal's structure and ground state.", "r²SCAN puts Cu's and Ag's filled d levels too high, so such a compound's gap is typically 0.6 to 1.1 eV too narrow, and can close."], "values": {"trapping_energy_eV": 0.0}, "structure": {"cell": {"a": 7.029, "b": 12.172, "c": 7.079, "beta": 111.36}, "sites": [["Ag", "4a", 0, 0.2505, 0], ["Cu", "4a", -0.0023, 0.0849, 0.4864], ["Ge", "4a", 0.0222, 0.417, 0.5151], ["Se", "4a", 0.3703, 0.0724, 0.6349], ["Se", "4a", 0.3823, 0.4305, 0.6252], ["Se", "4a", 0.4028, 0.2474, 0.103]], "relaxed_in": "r²SCAN", "starting_structure": "a calculated one from the Materials Project"}, "ground_state": {"method": "r²SCAN", "program": "our DFT code", "energy_above_hull_meV_per_atom": 20, "magnetic_order": "none"}, "notes_on_the_results": {"notes": ["The supercell has 48 atoms, and its images lie 10.8 Å apart. In that cell, at one mean-value k-point, away from Γ, VASP relaxed six starting distortions with PBEsol, in which none bound the hole, and then the likeliest of them with r²SCAN. In r²SCAN, at that k-point, the undistorted cell's highest filled orbital is 49% on Se, 34% on Cu and 14% on Ag, counting only what lies within spheres about the atoms.", "No self-trapped hole was found. From the likeliest starting structure it spread too far to count as localised in both functionals, even when the forces that it exerts on the atoms were artificially increased. So the trapping energy is given as 0. A large polaron, wider than the cell, isn't ruled out."]}, "run_times": {"this_property": ["Our DFT code, r²SCAN single point (12 atoms, 32 k-points): 19 s on 4 vCPUs (AMD EPYC).", "Our DFT code, r²SCAN DFPT permittivity and Born charges with their ground state (12 atoms, 3×3×3 k-mesh): 13 min on 4 vCPUs (AMD EPYC).", "Our DFT code, r²SCAN DFPT Γ-point phonons with their ground state (12 atoms, 3×3×3 k-mesh): 2.2 min on 4 vCPUs (AMD EPYC 9R45)."]}}